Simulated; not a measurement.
{"formula": "CaNi2Zn5", "space_group": "Immm", "property": "plasma frequency and Fermi velocity", "method": {"name": "r²SCAN", "program": "The DFT code and BoltzTraP2 26.3.1", "known_error": "In our tests on 28 metals, its plasma frequencies missed the measured ones by 13% in the median and were mostly too high, most of all in the magnets Fe and FeSn, at 1.7 and 2.6 times the measured."}, "notes": ["BoltzTraP2 interpolated the bands from 698 irreducible k-points. The sums over the Fermi surface are at 300 K, without spin–orbit coupling. The plasma frequency is Drude's, unscreened. All electrons are taken to have one mean free path λ, which isn't calculated. Correlations that make electrons heavier are left out."], "structure": {"cell": {"a": 3.868, "b": 7.104, "c": 9.322}, "sites": [["Ca", "2a", 0, 0, 0], ["Ni", "4j", 0.5, 0, 0.25], ["Zn", "2d", 0.5, 0, 0.5], ["Zn", "8l", 0, 0.1842, 0.3393]], "relaxed_in": "r²SCAN", "starting_structure": "a calculated one from the Alexandria database"}, "values": {"plasma_frequency_eV": 5.34, "rms_fermi_velocity_1e5_m_per_s": 6.19, "resistivity_times_mean_free_path_1e-16_ohm_m2": 11.4, "lowest_plasma_frequency_eV": 4.97, "highest_plasma_frequency_eV": 5.8, "resistivity_times_mean_free_path_along_best_axis_1e-16_ohm_m2": 9.73, "resistivity_times_mean_free_path_along_worst_axis_1e-16_ohm_m2": 12.6}, "ground_state": {"method": "r²SCAN", "program": "dft", "energy_above_hull_meV_per_atom": 104, "magnetic_order": "none"}, "notes_on_the_results": {"notes": ["The plasma frequency is 5.80 eV along a, 5.21 along c and 4.97 along b, with a root mean square of 5.34. On their own k-mesh, these sums have 0.46 states per eV and atom at the Fermi level.", "The resistivity times λ is 9.73 × 10⁻¹⁶ Ω m² along a, 12.4 along c and 12.6 along b, with a harmonic mean of 11.4."]}, "run_times": {"this_property": ["r²SCAN single point with band energies (8 atoms, 360 k-points, bands at 106 k-points): 25 s on 4 vCPUs (Intel Xeon).", "r²SCAN single point with band energies, 4 runs (8 atoms, 360 k-points): from 10 s (bands at 698 k-points) to 20 s (bands at 320 k-points) on 16 vCPUs, summing to 65 s.", "BoltzTraP2, band interpolation and Boltzmann transport, 3 runs (8 atoms, 7 bands): from 8 s (106 irreducible k-points) to 9 s (698 irreducible k-points) on 4 vCPUs (AMD EPYC), summing to 25 s.", "Together these used 21 vCPU-minutes."]}}